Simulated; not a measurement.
{"formula": "NaCo2TeO6", "space_group": "R3", "property": "relaxed structure and formation energy", "method": {"name": "r²SCAN+U (U = 2.3 eV on Co)", "program": "dft", "known_error": "On oxides and halides with a U in our tests, it missed measured formation enthalpies by 0.03 eV per atom and volumes by 1% on average. Its competing phases and elements may have used any of our builds. Put on one zero, their energies agreed within 0.13 meV per atom in nine of ten, but about one magnetic run in fifty ended in another state."}, "notes": ["A learned potential took the relaxation's first steps, and DFT finished it. No distortion of lower symmetry was looked for, except any that an order of spins or orbitals brings, so the crystal may be unstable against one.", "The values with spin–orbit coupling rest on a further run, with no atom moved and the spins started along c. All the others leave it out.", "The hull is built from a list of measured and predicted phases of these elements, in the same method. Most of those were relaxed by a learned potential and then loosely by DFT, which in a few left the potential's cell as it was.", "The energies of the metals with a U, and of O₂, F₂ and Cl₂, each have a shift that is fitted to measured formation enthalpies.", "A label such as Co1 counts that element's sites, in the structure's order.", "The formation energy is relative to bcc Na, Co's fitted energy, trigonal Te and O₂'s fitted energy.", "Our list of phases has no other structure of this formula, so none was compared.", "In our tests on oxides, the gap in r²SCAN with a U missed measured ones by 0.5 eV on average, and was about as often too wide as too narrow.", "r²SCAN+U can choose the wrong magnetic order, or give one to a crystal that really has none."], "caution": "Some of these results are doubtful; see the notes after them.", "values": {"formation_energy_eV_per_atom": -1.379, "energy_above_hull_meV_per_atom": 31, "band_gap_eV": 2.75, "gap_is_direct": false, "least_direct_gap_eV": 2.81, "density_g_per_cm3": 5.57, "volume_Å3_per_atom": 10.87, "magnetic_order": "ferromagnetic", "kind_of_order_is_decided_in_this_method": true, "net_moment_μB_per_formula_unit": 3.0, "formation_energy_with_spin_orbit_eV_per_atom": -1.373, "band_gap_with_spin_orbit_eV": 2.74, "dimensions_of_bonding": 3, "is_polar": true, "nearest_neighbours_Å": {"Co–O": 1.91, "Te–O": 1.93, "Na–O": 2.2}, "neighbours": {"Na": "6 O (3 at 2.20 and 3 at 2.38 Å) [NaO₆ octahedron, angles 72 to 103°]", "Co1": "6 O (3 at 1.91 and 3 at 1.98 Å) [CoO₆ octahedron, angles 81 to 96°]", "Co2": "6 O (3 at 2.03 and 3 at 2.33 Å) [CoO₆ octahedron, uneven bonds, angles 69 to 101°]", "Te": "6 O (3 at 1.93 and 3 at 1.95 Å) [TeO₆ octahedron, angles 81 to 97°]", "O1": "1 Te at 1.95 Å, 2 Co at 1.98 and 2.03 Å and 1 Na at 2.38 Å", "O2": "2 Co at 1.91 and 2.33 Å, 1 Te at 1.93 Å and 1 Na at 2.20 Å"}, "shortest_distances_of_other_pairs_Å": {"Na–Co": 2.9, "Co–Co": 3.6}, "lowest_mixture_of_other_formulas": [{"formula": "Co3O4", "space_group": "Fd-3m", "share_of_atoms": 0.35, "formation_energy_eV_per_atom": -1.309, "structure_is_from": "the Materials Project"}, {"formula": "Na2TeO4", "space_group": "P4_122", "share_of_atoms": 0.35, "formation_energy_eV_per_atom": -1.643, "structure_is_by_analogy": true}, {"formula": "CoTeO4", "space_group": "P2_1/c", "share_of_atoms": 0.3, "formation_energy_eV_per_atom": -1.258, "structure_is_from": "the Materials Project"}], "energy_above_that_mixture_meV_per_atom": 31}, "structure": {"cell": {"a": 5.086, "c": 14.56}, "sites": [["Na", "3a", 0, 0, 0], ["Co", "3a", 0, 0, 0.1995], ["Co", "3a", 0, 0, 0.7234], ["Te", "3a", 0, 0, 0.5211], ["O", "9b", 0.0095, 0.3592, 0.787], ["O", "9b", 0.0631, 0.7181, 0.2687]], "relaxed_in": "r²SCAN+U (U = 2.3 eV on Co)", "before_relaxation": {"source": "a calculated one from the Alexandria database", "space_group": "P1", "cell": {"a": 5.225, "b": 5.266, "c": 5.748, "alpha": 116.75, "beta": 90.73, "gamma": 119.33}, "sites": [["Na", "1a", 0, 0, 0], ["Co", "1a", 0.2087, 0.4259, 0.625], ["Co", "1a", 0.7134, 0.4527, 0.1754], ["Te", "1a", 0.514, 0.0358, 0.5543], ["O", "1a", 0.1332, 0.5772, 0.3569], ["O", "1a", 0.3513, 0.2634, 0.8174], ["O", "1a", 0.4238, 0.2198, 0.3587], ["O", "1a", 0.5567, 0.8983, 0.8105], ["O", "1a", 0.775, 0.9191, 0.3542], ["O", "1a", 0.9148, 0.4658, 0.8001]]}}, "notes_on_the_results": {"notes": ["The crystal's relaxation began in space group P1 with 10 atoms in the primitive cell, and ended within 0.03 Å of the higher symmetry of space group R3.", "Through its 6 O, Na shares a face with 1 Co, edges with 3 Co, and corners with 3 Co and 6 Te. Through its 6 O, Co1 shares a face with 1 Na, edges with 3 Te, and corners with 3 Na and 6 Co (Co–O–Co 128 to 145°). Through its 6 O, Co2 shares a face with 1 Te, edges with 3 Na, and corners with 6 Co (Co–O–Co 128 to 145°) and 3 Te. Through its 6 O, Te shares a face with 1 Co, edges with 3 Co, and corners with 6 Na and 3 Co.", "Without a learned potential's first steps, DFT ends in a similar structure, which isn't clearly lower.", "Occupations of the d shells' natural orbitals, out of 1 for each spin, with U = 2.3 eV on Co: Co1, 0.99 × 3, 0.32 × 2 in both spins; Co2, majority 1.00 × 3, 0.99 × 2 and minority 0.99 × 2, 0.10 × 2, 0.05.", "The electrons with a U may settle in several states, and this is the lowest that a search found in this cell.", "The band gap is indirect, from a point near k = (0.4, 0.12, 0.34) to the zone-boundary point k = (0, 0.5, 1). Both edges of the gap belong to the majority spin. The least direct gap within one spin lies at the zone-boundary point k = (0.5, 0, 0.5). Here k is in the reciprocal axes of the conventional cell."]}, "run_times": {"relaxation_and_ground_state": ["The learned potential PET-OMat, first guess at the structure, which DFT may not use (10 atoms): 10 s on 4 vCPUs (AMD EPYC).", "r²SCAN+U single point, 22 runs (10 atoms): from 8 s (48 k-points, spin-polarised, light settings) to 70 s (100 k-points, spin-polarised) on 4 vCPUs, summing to 10 min.", "r²SCAN+U single point, 26 runs (spin-polarised): from 9 s (20 atoms, 40 k-points, light settings) to 2.3 min (20 atoms, 192 k-points) on 16 vCPUs, summing to 13 min.", "r²SCAN+U search for the lowest filling of the orbitals, 5 runs (10 atoms, 3×3×3 k-mesh, spin-polarised, light settings): 14 s to 1.9 min each on 4 vCPUs, summing to 4.6 min.", "r²SCAN+U relaxation, 9 runs (spin-polarised): from 20 s (10 atoms, 60 k-points, 7 steps) to 2.1 min (20 atoms, 48 k-points, 6 steps) on 16 vCPUs, summing to 7.2 min.", "r²SCAN+U single point with band energies, 2 runs (10 atoms, 384 k-points, spin-polarised): 50 s (bands at 88 k-points) and 60 s (bands at 262 k-points) on 16 vCPUs (Intel Xeon).", "r²SCAN+U single point with band energies (10 atoms, 60 k-points, bands at 20 k-points, spin-polarised): 13 s on 4 vCPUs (AMD EPYC).", "r²SCAN+U+SOC single point with band energies (10 atoms, 60 k-points, bands at 20 k-points): 24 s on 16 vCPUs (Intel Xeon).", "Together these used 7.1 vCPU-hours."]}}